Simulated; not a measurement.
{"formula": "Ca2Fe(PO4)2·2H2O", "space_group": "P-1", "property": "magnetic ground state among collinear orders", "method": {"name": "r²SCAN+U (U = 2.5 eV on Fe)", "program": "dft", "known_error": "On oxides and halides with a U in our tests, it told rightly whether a magnet has a net moment or is an antiferromagnet in 158 of 184, missed measured ordered moments by 0.3 μB on average, and gave an order to 10 of 11 that really have none. Its competing phases and elements may have used any of our builds. Put on one zero, their energies agreed within 0.13 meV per atom in nine of ten, but about one magnetic run in fifty ended in another state."}, "notes": ["The moments are spins alone, and a site's is that within a sphere whose radius is about 0.4 of its atom's shortest bond.", "In our tests on oxides, the gap in r²SCAN with a U missed measured ones by 0.5 eV on average, and was about as often too wide as too narrow."], "caution": "Some of these results are doubtful; see the notes after them.", "structure": {"cell": {"a": 5.477, "b": 5.721, "c": 6.543, "alpha": 90.13, "beta": 77.42, "gamma": 71.71}, "sites": [["Ca", "2i", 0.3345, 0.4019, 0.7685], ["Fe", "1a", 0, 0, 0], ["H", "2i", 0.0818, 0.7208, 0.3367], ["H", "2i", 0.1879, 0.0665, 0.5706], ["P", "2i", 0.3497, 0.2404, 0.2335], ["O", "2i", 0.0673, 0.1551, 0.7045], ["O", "2i", 0.1175, 0.2968, 0.1188], ["O", "2i", 0.3009, 0.4551, 0.3981], ["O", "2i", 0.3819, 0.9966, 0.3328], ["O", "2i", 0.3998, 0.7588, 0.9332]], "relaxed_in": "r²SCAN+U (U = 2.5 eV on Fe)", "starting_structure": "a calculated one from the Materials Project"}, "values": {"magnetic_order": "antiferromagnetic", "kind_of_order_is_decided_in_this_method": true, "net_moment_μB_per_formula_unit": 0.0, "site_moments_μB": {"Fe": [3.52, -3.52]}, "list_of_orders": [{"order": "the ground state's order (spins opposed in all of the Fe–Fe pairs at 5.48 Å, none at 5.72 Å, none at 6.54 Å and all at 6.56 Å)", "energy_meV_per_magnetic_atom": -1.8}, {"order": "spins opposed in all of the Fe–Fe pairs at 5.48 Å, none at 5.72 Å, all at 6.54 Å and all at 6.56 Å", "energy_meV_per_magnetic_atom": -1.7}, {"order": "spins opposed in all of the Fe–Fe pairs at 5.48 Å, all at 5.72 Å, none at 6.54 Å and none at 6.56 Å", "energy_meV_per_magnetic_atom": -1.7}, {"order": "spins opposed in all of the Fe–Fe pairs at 5.48 Å, all at 5.72 Å, all at 6.54 Å and none at 6.56 Å", "energy_meV_per_magnetic_atom": -1.7}, {"order": "parallel spins", "energy_meV_per_magnetic_atom": 0}]}, "ground_state": {"method": "r²SCAN+U", "program": "dft", "energy_above_hull_meV_per_atom": 0}, "notes_on_the_results": {"notes": ["By their coarse meshes of k-points, the list's energies can be several meV off.", "Spins are opposed in all of the Fe–Fe pairs at 5.48 Å and in none at 5.72 Å. The spins form alternating (100) layers, 5.1 Å apart.", "This is the lowest state found from nine collinear starts. The list's distances and energies, per Fe, are from rougher runs with fewer k-points, on the structure relaxed from parallel spins. With the full k-points, and relaxed only where that promised a gain, this state lies 1.8 meV per Fe below parallel spins. Relaxing this order promised next to no gain, so its structure is the one to which the parallel start relaxed. The list leaves out further states, from 0.0 up.", "The electrons with a U may settle in several states, and this is the lowest that a search found in this cell."]}}